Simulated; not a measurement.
{"formula": "Zn(NH3)CO3", "space_group": "Pna2_1", "property": "effective masses", "method": {"name": "r²SCAN+rVV10 without spin–orbit coupling or phonons, as the bare bands' conductivity masses, averaged over each edge's carriers at 300 K", "program": "The DFT code and BoltzTraP2 26.3.1", "known_error": "We have no test on bands as narrow as its holes', whose masses depend strongly on the functional, and whose real carriers often hop as small polarons, while in our tests the electrons' masses of 12 semiconductors were 8% off HSE06's."}, "notes": ["A carrier's mass is the harmonic mean over directions.", "The distance to the next band is the least at one k-point, among the states within 0.1 eV of the edge.", "The remaining notes are on the crystal's structure and ground state.", "The gap in r²SCAN+rVV10 is typically 20 to 30% too narrow, by our tests."], "structure": {"cell": {"a": 9.197, "b": 7.544, "c": 5.256}, "sites": [["Zn", "4a", 0.1426, 0.1825, 0], ["C", "4a", 0.122, 0.8616, 0.2578], ["O", "4a", 0.0148, 0.1065, 0.7241], ["O", "4a", 0.1606, 0.7188, 0.3731], ["O", "4a", 0.218, 0.9687, 0.1745], ["N", "4a", 0.0607, 0.3455, 0.2605], ["H", "4a", 0.0446, 0.6304, 0.7112], ["H", "4a", 0.0612, 0.2818, 0.4321], ["H", "4a", 0.11, 0.4654, 0.2861]], "relaxed_in": "r²SCAN+rVV10", "starting_structure": "a calculated one from the Materials Project"}, "values": {"electron_mass_mₑ": 0.61, "electron_masses_by_direction_mₑ": {"along a": 0.53, "along c": 0.67, "along b": 0.67}, "electron_density_of_states_mass_mₑ": 0.61, "effective_density_of_conduction_states_at_300_K_per_cm3": 1.2e+19, "conduction_bottom_at": "Γ", "distance_to_the_next_conduction_band_eV": 1.51, "hole_mass_mₑ": 4.8, "hole_masses_by_direction_mₑ": {"along b": 3.3, "along a": 5.8, "along c": 6.6}, "hole_density_of_states_mass_mₑ": 4.4, "effective_density_of_valence_states_at_300_K_per_cm3": 2.3e+20, "valence_top_at": "Γ", "distance_to_the_next_valence_band_eV": 0.0}, "ground_state": {"method": "r²SCAN+rVV10", "program": "dft", "energy_above_hull_meV_per_atom": 3, "magnetic_order": "none"}, "run_times": {"this_property": ["r²SCAN+rVV10 single point with band energies, 5 runs (36 atoms, 45 k-points): from 17 s (bands at 36 k-points) to 47 s (bands at 320 k-points) on 16 vCPUs (AMD EPYC), summing to 2.9 min.", "BoltzTraP2, band interpolation and Boltzmann transport (36 atoms, 5 bands, 456 irreducible k-points): 4 s on 4 vCPUs (AMD EPYC).", "Together these used 46 vCPU-minutes."]}}